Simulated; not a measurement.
{"formula": "Rh6In5Ga", "space_group": "Cmmm", "property": "relaxed structure and formation energy", "method": {"name": "r²SCAN", "program": "dft", "known_error": "On alloys and other crystals with few anions or none in our tests, it missed measured formation enthalpies by 0.05 eV per atom and volumes by 1.5% on average. Its competing phases and elements may have used any of our builds. Put on one zero, their energies agreed within 0.13 meV per atom in nine of ten, but about one magnetic run in fifty ended in another state."}, "notes": ["A learned potential took the relaxation's first steps, and DFT finished it. No distortion of lower symmetry was looked for, except any that an order of spins or orbitals brings, so the crystal may be unstable against one.", "The hull is built from a list of measured and predicted phases of these elements, in the same method. Most of those were relaxed by a learned potential and then loosely by DFT, which in a few left the potential's cell as it was.", "In our tests the cohesive energies of 22 transition metals missed by 0.4 eV per atom on average, and a compound carries its elements' errors in proportion.", "The states at the Fermi level are averaged over about 0.1 eV.", "A label such as Rh1 counts that element's sites, in the structure's order.", "The formation energy is relative to fcc Rh, tetragonal In and α-Ga.", "Our list of phases has no other structure of this formula, so none was compared."], "values": {"formation_energy_eV_per_atom": -0.528, "energy_above_hull_meV_per_atom": 24, "cohesive_energy_eV_per_atom": 4.48, "band_gap_eV": 0.0, "states_at_fermi_level_per_eV_per_atom": 0.56, "unenhanced_sommerfeld_coefficient_mJ_per_K2_per_mol_of_atoms": 1.32, "density_g_per_cm3": 10.92, "volume_Å3_per_atom": 15.99, "magnetic_order": "none", "dimensions_of_bonding": 3, "is_polar": false, "nearest_neighbours_Å": {"Rh–Ga": 2.67, "Rh–In": 2.71}, "neighbours": {"Rh1": "2 Ga at 2.71 Å, 6 In (2 at 2.72, 2 at 2.79 and 2 at 2.80 Å) and 6 Rh (1 at 3.02, 4 at 3.13 and 1 at 3.29 Å)", "Rh2": "1 Ga at 2.67 Å, 7 In at 2.71 to 2.82 Å and 6 Rh at 3.08 to 3.30 Å", "In1": "8 Rh (4 at 2.71 and 4 at 2.79 Å), 2 Ga at 3.15 Å and 4 In at 3.19 Å", "In2": "8 Rh (4 at 2.77, 2 at 2.80 and 2 at 2.82 Å) and 6 In (2 at 3.15, 2 at 3.17 and 2 at 3.19 Å)", "In3": "8 Rh (2 at 2.72, 4 at 2.73 and 2 at 2.78 Å) and 4 In (2 at 3.15 and 2 at 3.16 Å)", "Ga": "8 Rh (4 at 2.67 and 4 at 2.71 Å) and 6 In (2 at 3.15 and 4 at 3.20 Å)"}, "lowest_mixture_of_other_formulas": [{"formula": "RhIn", "space_group": "Pm-3m", "share_of_atoms": 0.792, "formation_energy_eV_per_atom": -0.515, "structure_is_from": "the Materials Project"}, {"formula": "Rh5InGa4", "space_group": "P4/mmm", "share_of_atoms": 0.208, "formation_energy_eV_per_atom": -0.693, "structure_is_from": "OQMD"}], "energy_above_that_mixture_meV_per_atom": 24}, "structure": {"cell": {"a": 4.503, "b": 13.512, "c": 6.307}, "sites": [["Rh", "4k", 0, 0, 0.2607], ["Rh", "8n", 0, 0.3391, 0.2555], ["In", "2b", 0.5, 0, 0], ["In", "4i", 0, 0.1676, 0], ["In", "4j", 0, 0.1679, 0.5], ["Ga", "2c", 0.5, 0, 0.5]], "relaxed_in": "r²SCAN", "before_relaxation": {"source": "a calculated one from the Alexandria database", "space_group": "Cmmm", "cell": {"a": 4.436, "b": 13.308, "c": 6.7}, "sites": [["Rh", "4k", 0, 0, 0.263], ["Rh", "8n", 0, 0.338, 0.2563], ["In", "2b", 0.5, 0, 0], ["In", "4i", 0, 0.1669, 0], ["In", "4j", 0, 0.1673, 0.5], ["Ga", "2c", 0.5, 0, 0.5]]}}, "notes_on_the_results": {"notes": ["No lower state came from starting with parallel spins."]}, "run_times": {"relaxation_and_ground_state": ["The learned potential PET-MAD, first guess at the structure, which DFT may not use (12 atoms): 18 s on 4 vCPUs (Intel Xeon).", "r²SCAN single point, 4 runs (12 atoms): from 12 s (162 k-points, light settings) to 26 s (162 k-points, spin-polarised, light settings) on 4 vCPUs (Intel Xeon), summing to 75 s.", "r²SCAN single point (12 atoms, 480 k-points): 8 s on 16 vCPUs (AMD EPYC).", "r²SCAN relaxation (12 atoms, 192 k-points, 6 steps): 14 s on 16 vCPUs (AMD EPYC).", "r²SCAN single point with band energies (12 atoms, 216 k-points, bands at 214 k-points): 14 s on 16 vCPUs (AMD EPYC).", "Together these used 16 vCPU-minutes."]}}